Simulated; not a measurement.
{"material": "amorphous SiO₂/largely crystalline HfO₂ with an oxide layer of 75% Mg and 25% W", "family": "dipole layers between amorphous silica and largely crystalline hafnia", "design": {"dopant": "Mg", "codopant": "W", "share": 25}, "added_cations_1e14_per_cm2": {"Mg": 5.44, "W": 1.81}, "method": "Learned potentials made this structure. NEP89 quenched the two films, and PET-MAD relaxed them, and then, with every mass set to 25 u, melted the middle of the stack at 5000 K, held it at 3200 K for 4.5 ps, cooled it to 1400 K in 9 ps and then to 100 K, and relaxed it. r²SCAN at 500 eV (PAW, Γ point, dipole correction) then relaxed it for up to 12 steps, towards 0.12 eV/Å. Atoms tagged 0 stayed where the potentials put them, and those tagged 2 moved as one body. The undoped stacks' and crystalline oxides' values were calculated beforehand in the DFT code, with the same PAW files. A threshold shift is the vacuum step of a blank, which is the same stack with a layer of HfO₂, less this stack's.", "check_against_measurements": "This method missed its check: for six elements, differences between mean shifts were 0.32 V off, where 0.25 was allowed and predicting no change gives 0.44. That supports a large change's direction, and not its size. The other quantities are unchecked. No measured shift was compared for W.", "limits": "There is no silicon channel, gate metal or fixed charge, and the layer was put at the interface by hand. The potentials have no explicit long-range electrostatics. PET-MAD's energies favour large dipoles more than r²SCAN's do, so it probably exaggerates differences between layers. The slab's free faces can set its gap. The melt's height is fixed by an assumed volume for each oxide, which the added thickness mostly repeats.", "note": "This is one small glass. Its step scatters from glass to glass by 0.6 to 1.2 V, depending on the layer, so only the mean of many is a prediction. A state's shares are as the DFT code divides it among the atoms, and another division would give other shares.", "zero_of_the_shifts": "The blank only adds HfO₂ to HfO₂, which should shift nothing, yet its vacuum step lies 0.26 ± 0.05 V from that of the stack with no layer, for an unknown cause. So the zero of these shifts is unsure by about that much, and those from the blank were mostly more negative than the measured ones. This layer's mean shift is negative from the blank and positive from the stack with no layer, so the calculation doesn't show which way it moves a threshold.", "threshold_shift_of_all_cells_V": {"mean": -0.252, "standard_error": 0.067, "cells": 127, "mean_from_the_stack_with_no_layer": 0.016}, "r2SCAN": {"vacuum_step_hafnia_less_silica_eV": -1.361, "slab_gap_eV": 2.876, "highest_filled_state_shares": {"Si": 0.0, "O": 0.95, "Hf": 0.03, "W": 0.0, "Mg": 0.02}, "lowest_empty_state_shares": {"Si": 0.01, "O": 0.39, "Hf": 0.04, "W": 0.55, "Mg": 0.01}, "threshold_shift_V": 0.509, "largest_force_left_eV_per_angstrom": 0.512, "dopants": {"Mg": {"effective_coordination_number": 4.81, "oxygen_bond_angstrom": 2.048, "share_of_its_oxygens_on_Si": 0.04, "share_of_its_oxygens_on_Hf": 0.88}, "W": {"effective_coordination_number": 4.67, "oxygen_bond_angstrom": 1.845, "share_of_its_oxygens_on_Si": 0.1, "share_of_its_oxygens_on_Hf": 0.7}}, "Si_O_Si_bridges": 46, "oxygens_on_one_Si": 4, "O_O_bonds": 0}, "structure_from_the_learned_potentials": {"cell_angstrom": [10.5, 10.5, 29.0], "elements": "Si O Si O O O O O O Si O O O O Si Si O Si O Si O O O O Si O Si Si O O Si O O Si Si Si O O O Si O Si O O O Si Si Si Si O O O O O O O O O O O Si Si O O Si O O Si O O O O O O O Hf Hf O O Hf O O O Hf O O Hf O Hf O O Hf O Hf O O Hf Hf O O Hf O O Hf O O O O Hf Hf Hf O O O O O Hf O Hf O O O O O O O O Hf Hf O O O Hf Hf Hf O O O O O O Hf Hf O O W O O O O O O Mg O Mg Mg Mg O Mg O W Mg O O", "tags": "00010100001101010001111001111001111101100101001000011001000111011110001111212111112121212121211111221211212122221112212222211211122122121222122211111111111111111111", "positions_angstrom": [[9.522, 5.212, 6.538], [1.116, 10.161, 7.749], [8.882, 2.516, 6.532], [1.897, 9.837, 11.764], [2.77, 6.05, 5.706], [8.276, 2.987, 12.523], [8.828, 3.955, 5.755], [6.67, 3.954, 9.104], [2.35, 8.626, 5.824], [1.227, 9.735, 6.159], [0.29, 7.759, 12.548], [9.618, 5.321, 12.588], [7.623, 1.512, 6.264], [4.509, 8.309, 10.161], [9.323, 7.994, 6.478], [3.401, 4.422, 9.273], [2.025, 3.406, 5.443], [4.542, 7.228, 8.989], [2.175, 1.933, 7.494], [3.026, 0.261, 11.097], [8.408, 1.046, 10.77], [0.808, 1.761, 9.722], [2.66, 1.832, 11.596], [5.944, 7.46, 8.17], [6.15, 8.318, 6.79], [4.54, 10.394, 11.552], [9.524, 6.864, 12.103], [10.219, 7.968, 9.575], [2.918, 0.306, 9.49], [8.635, 5.38, 7.906], [1.447, 2.0, 6.037], [6.874, 9.469, 10.473], [6.164, 2.233, 11.076], [6.785, 7.121, 13.27], [9.406, 3.91, 11.836], [1.46, 2.757, 10.842], [1.71, 0.561, 5.316], [4.278, 3.107, 9.56], [5.724, 8.058, 12.436], [3.375, 7.465, 6.274], [9.518, 6.581, 5.696], [7.462, 1.695, 11.94], [7.717, 8.217, 6.37], [4.247, 5.761, 9.633], [3.365, 7.484, 7.9], [2.111, 4.739, 6.42], [1.632, 8.217, 11.751], [8.258, 4.146, 8.881], [6.875, 0.624, 7.431], [3.033, 4.495, 7.715], [9.944, 7.774, 7.984], [4.492, 6.217, 15.03], [0.344, 3.143, 11.911], [5.924, 9.937, 6.883], [8.842, 2.826, 8.129], [9.599, 9.395, 10.036], [4.935, 7.755, 5.819], [0.576, 4.932, 6.918], [10.242, 9.147, 5.79], [1.264, 7.883, 10.153], [8.221, 10.207, 9.895], [5.811, 2.664, 9.558], [5.98, 1.523, 8.423], [9.402, 6.879, 10.473], [5.476, 9.083, 11.196], [9.01, 4.189, 10.297], [6.462, 5.571, 13.146], [1.67, 0.915, 8.646], [10.326, 1.927, 6.16], [8.086, 10.448, 8.276], [2.09, 4.113, 10.204], [2.868, 7.615, 12.583], [2.608, 1.583, 14.798], [8.345, 1.471, 20.037], [1.386, 4.732, 23.679], [3.531, 2.211, 16.273], [8.391, 6.177, 22.149], [6.941, 4.215, 18.655], [0.497, 6.811, 17.629], [10.131, 7.518, 19.514], [4.681, 9.655, 14.238], [1.31, 1.069, 20.054], [6.634, 2.342, 21.673], [10.285, 2.461, 19.537], [1.379, 2.289, 23.617], [8.89, 7.501, 16.367], [3.135, 3.585, 23.256], [1.315, 6.378, 20.02], [6.636, 3.592, 23.26], [1.619, 3.548, 19.54], [4.889, 9.983, 23.676], [1.398, 5.0, 18.169], [10.133, 7.584, 21.658], [3.109, 2.132, 19.606], [7.308, 1.809, 17.76], [1.928, 6.99, 15.26], [6.44, 2.369, 19.512], [5.025, 5.194, 18.067], [6.639, 10.311, 21.863], [8.392, 9.989, 23.674], [8.152, 3.544, 17.239], [3.139, 5.056, 21.864], [3.632, 4.192, 13.758], [6.405, 7.751, 19.536], [10.136, 10.311, 21.852], [3.439, 8.67, 16.338], [3.134, 2.334, 21.668], [5.056, 6.23, 19.965], [4.889, 0.926, 22.154], [10.139, 8.838, 23.242], [1.387, 0.923, 22.141], [10.128, 2.338, 21.662], [2.133, 8.754, 18.507], [5.268, 2.332, 14.398], [8.356, 6.741, 19.938], [8.387, 2.296, 23.625], [4.889, 6.174, 22.152], [7.378, 9.027, 18.231], [3.14, 8.837, 23.246], [6.649, 7.59, 21.667], [3.142, 7.583, 21.663], [3.141, 10.307, 21.855], [4.883, 4.735, 23.684], [6.278, 6.853, 17.561], [7.424, 9.88, 15.84], [1.388, 7.541, 23.611], [4.913, 1.11, 20.005], [5.954, 0.452, 14.821], [5.519, 4.43, 14.541], [8.399, 7.546, 23.624], [6.638, 5.062, 21.87], [0.716, 9.441, 16.366], [8.387, 0.93, 22.147], [1.388, 6.169, 22.145], [3.758, 7.903, 14.379], [4.882, 2.292, 23.63], [4.701, 4.014, 16.467], [4.894, 7.542, 23.622], [8.388, 4.74, 23.681], [10.138, 5.056, 21.86], [2.772, 1.105, 17.901], [6.644, 8.839, 23.252], [10.134, 3.586, 23.252], [1.39, 9.983, 23.667], [4.556, 3.465, 19.11], [1.695, 8.085, 16.781], [7.347, 4.225, 15.664], [10.08, 1.384, 17.948], [4.954, 0.76, 16.586], [2.024, 3.942, 16.629], [6.602, 7.604, 14.837], [9.867, 4.112, 18.297], [8.543, 0.172, 18.342], [4.79, 8.794, 19.25], [3.24, 7.471, 19.624], [3.518, 2.361, 13.33], [0.975, 10.482, 18.291], [9.956, 9.358, 19.043], [4.092, 9.945, 17.812], [8.25, 7.555, 12.788], [7.337, 8.157, 16.483], [2.729, 5.136, 15.178], [7.066, 0.689, 13.099], [3.186, 6.055, 18.026]]}, "structure_after_r2SCAN": {"cell_angstrom": [10.5, 10.5, 29.0], "elements": "Si O Si O O O O O O Si O O O O Si Si O Si O Si O O O O Si O Si Si O O Si O O Si Si Si O O O Si O Si O O O Si Si Si Si O O O O O O O O O O O Si Si O O Si O O Si O O O O O O O Hf Hf O O Hf O O O Hf O O Hf O Hf O O Hf O Hf O O Hf Hf O O Hf O O Hf O O O O Hf Hf Hf O O O O O Hf O Hf O O O O O O O O Hf Hf O O O Hf Hf Hf O O O O O O Hf Hf O O W O O O O O O Mg O Mg Mg Mg O Mg O W Mg O O", "tags": "00010100001101010001111001111001111101100101001000011001000111011110001111212111112121212121211111221211212122221112212222211211122122121222122211111111111111111111", "positions_angstrom": [[9.522, 5.212, 6.538], [1.116, 10.161, 7.749], [8.882, 2.516, 6.532], [1.778, 9.96, 11.742], [2.77, 6.05, 5.706], [8.247, 3.037, 12.523], [8.828, 3.955, 5.755], [6.67, 3.954, 9.104], [2.35, 8.626, 5.824], [1.227, 9.735, 6.159], [0.208, 7.829, 12.503], [9.545, 5.375, 12.59], [7.623, 1.512, 6.264], [4.508, 8.299, 10.172], [9.323, 7.994, 6.478], [3.392, 4.432, 9.267], [2.025, 3.406, 5.443], [4.542, 7.228, 8.989], [2.175, 1.933, 7.494], [2.964, 0.347, 11.115], [8.369, 1.055, 10.822], [0.768, 1.776, 9.685], [2.598, 1.923, 11.564], [5.944, 7.46, 8.17], [6.15, 8.318, 6.79], [4.464, 10.446, 11.541], [9.455, 6.908, 12.069], [10.18, 7.991, 9.567], [2.907, 0.34, 9.505], [8.635, 5.38, 7.906], [1.447, 2.0, 6.037], [6.804, 9.535, 10.445], [6.139, 2.257, 11.063], [6.712, 7.284, 13.287], [9.371, 3.957, 11.837], [1.39, 2.803, 10.786], [1.71, 0.561, 5.316], [4.262, 3.114, 9.543], [5.675, 8.283, 12.525], [3.375, 7.465, 6.274], [9.518, 6.581, 5.696], [7.41, 1.746, 11.968], [7.717, 8.217, 6.37], [4.242, 5.763, 9.635], [3.365, 7.484, 7.9], [2.111, 4.739, 6.42], [1.54, 8.33, 11.716], [8.258, 4.146, 8.881], [6.875, 0.624, 7.431], [3.033, 4.495, 7.715], [9.944, 7.774, 7.984], [4.352, 6.639, 14.996], [0.315, 3.199, 11.892], [5.924, 9.937, 6.883], [8.842, 2.826, 8.129], [9.534, 9.392, 10.061], [4.935, 7.755, 5.819], [0.576, 4.932, 6.918], [10.242, 9.147, 5.79], [1.228, 7.968, 10.126], [8.18, 10.239, 9.909], [5.797, 2.673, 9.548], [5.98, 1.523, 8.423], [9.389, 6.872, 10.44], [5.418, 9.16, 11.192], [9.011, 4.21, 10.289], [6.271, 5.764, 13.127], [1.67, 0.915, 8.646], [10.326, 1.927, 6.16], [8.086, 10.448, 8.276], [2.052, 4.149, 10.165], [2.797, 7.772, 12.527], [2.296, 1.87, 14.688], [7.814, 1.874, 19.947], [0.817, 5.138, 23.575], [3.018, 2.589, 16.22], [7.822, 6.583, 22.045], [6.473, 4.523, 18.544], [0.126, 7.138, 17.444], [9.546, 7.898, 19.274], [4.518, 9.91, 14.276], [0.742, 1.45, 19.921], [6.065, 2.747, 21.569], [9.776, 2.868, 19.475], [0.81, 2.694, 23.513], [8.462, 7.952, 17.068], [2.566, 3.99, 23.152], [0.742, 6.765, 19.889], [6.067, 3.997, 23.156], [1.107, 3.93, 19.498], [4.32, 10.388, 23.572], [0.923, 5.368, 18.109], [9.564, 7.99, 21.554], [2.568, 2.5, 19.504], [6.734, 2.109, 17.684], [1.667, 7.338, 15.206], [5.901, 2.732, 19.404], [4.577, 5.546, 18.012], [6.07, 10.717, 21.759], [7.823, 10.395, 23.57], [7.778, 3.746, 17.203], [2.57, 5.461, 21.76], [3.299, 4.524, 13.846], [5.807, 8.174, 19.497], [9.566, 10.716, 21.748], [3.06, 9.083, 16.331], [2.565, 2.74, 21.564], [4.5, 6.595, 19.879], [4.32, 1.332, 22.05], [9.57, 9.244, 23.138], [0.818, 1.328, 22.037], [9.559, 2.744, 21.558], [1.541, 9.101, 18.441], [5.071, 2.654, 14.1], [7.791, 7.166, 19.836], [7.818, 2.702, 23.521], [4.32, 6.579, 22.048], [6.669, 9.526, 18.234], [2.571, 9.242, 23.142], [6.08, 7.995, 21.563], [2.573, 7.988, 21.559], [2.572, 10.713, 21.751], [4.314, 5.14, 23.58], [5.751, 7.268, 17.518], [7.076, 10.203, 15.869], [0.819, 7.947, 23.507], [4.352, 1.479, 19.896], [5.666, 0.829, 14.796], [5.238, 4.686, 14.477], [7.83, 7.951, 23.52], [6.069, 5.468, 21.766], [0.294, 9.796, 16.216], [7.818, 1.336, 22.043], [0.819, 6.574, 22.041], [3.482, 8.227, 14.391], [4.313, 2.697, 23.526], [4.268, 4.398, 16.368], [4.325, 7.948, 23.518], [7.819, 5.145, 23.577], [9.569, 5.462, 21.756], [2.254, 1.443, 17.797], [6.075, 9.245, 23.148], [9.565, 3.991, 23.148], [0.821, 10.388, 23.562], [4.015, 3.826, 18.99], [1.307, 8.472, 16.692], [7.004, 4.396, 15.617], [9.454, 1.886, 17.802], [4.531, 1.226, 16.484], [1.611, 4.247, 16.62], [6.77, 7.731, 14.876], [9.396, 4.544, 18.262], [7.979, 0.562, 18.269], [4.17, 9.175, 19.227], [2.674, 7.839, 19.532], [3.231, 2.724, 13.278], [0.413, 10.868, 18.136], [9.402, 9.78, 18.937], [3.727, 10.406, 17.748], [8.162, 7.612, 12.688], [6.918, 8.512, 16.565], [2.567, 5.522, 15.34], [6.954, 0.82, 13.17], [2.73, 6.41, 17.883]]}, "run_times": ["melt and quench of 2 cells with the learned potential PET-MAD, 64 runs (164 atoms): 1,999 to 5,488 s each on 4 vCPUs (AMD EPYC, Intel Xeon).", "r²SCAN relaxation, 128 runs (164 atoms): 104 to 896 s each on 16 vCPUs (AMD EPYC, Intel Xeon).", "HSE06 single point, 4 runs (164 atoms): 408 to 715 s each on 16 vCPUs (AMD EPYC, Intel Xeon)."]}